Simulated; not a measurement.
{"formula": "Ni2Si3", "space_group": "P6_3/mmc", "property": "relaxed structure and formation energy", "method": {"name": "r²SCAN", "program": "dft", "known_error": "On alloys and other crystals with few anions or none in our tests, it missed measured formation enthalpies by 0.05 eV per atom and volumes by 1.5% on average. Its competing phases and elements may have used one too. Put on one zero, their energies agreed within 0.13 meV per atom in nine of ten, but about one magnetic run in fifty ended in another state."}, "notes": ["A learned potential took the relaxation's first steps, and DFT finished it. No distortion of lower symmetry was looked for, except any that an order of spins or orbitals brings, so the crystal may be unstable against one.", "The hull is built from a list of measured and predicted phases of these elements, in the same method. Most of those were relaxed by a learned potential and then loosely by DFT, which in a few left the potential's cell as it was.", "In our tests the cohesive energies of 22 transition metals missed by 0.4 eV per atom on average, and a compound carries its elements' errors in proportion.", "The states at the Fermi level are averaged over about 0.1 eV.", "A label such as Si1 counts that element's sites, in the structure's order.", "The formation energy is relative to ferromagnetic fcc Ni and diamond Si.", "Our list of phases has no other structure of this formula, so none was compared."], "values": {"formation_energy_eV_per_atom": -0.386, "energy_above_hull_meV_per_atom": 15, "cohesive_energy_eV_per_atom": 5.05, "band_gap_eV": 0.0, "states_at_fermi_level_per_eV_per_atom": 0.27, "unenhanced_sommerfeld_coefficient_mJ_per_K2_per_mol_of_atoms": 0.63, "density_g_per_cm3": 5.22, "volume_Å3_per_atom": 12.83, "magnetic_order": "none", "dimensions_of_bonding": 3, "is_polar": false, "nearest_neighbours_Å": {"Ni–Si": 2.28}, "neighbours": {"Ni": "7 Si (3 at 2.28, 1 at 2.30 and 3 at 2.42 Å) and 1 Ni at 2.37 Å", "Si1": "6 Ni at 2.42 Å", "Si2": "4 Ni (3 at 2.28 and 1 at 2.30 Å) and 3 Si at 2.55 Å"}, "lowest_mixture_of_other_formulas": [{"formula": "NiSi2", "space_group": "Fm-3m", "share_of_atoms": 0.6, "formation_energy_eV_per_atom": -0.351, "structure_is_from": "the Materials Project"}, {"formula": "NiSi", "space_group": "Pnma", "share_of_atoms": 0.4, "formation_energy_eV_per_atom": -0.475, "structure_is_from": "the Materials Project"}], "energy_above_that_mixture_meV_per_atom": 15}, "structure": {"cell": {"a": 3.656, "c": 11.077}, "sites": [["Ni", "4f", "1/3", "2/3", 0.1431], ["Si", "2b", 0, 0, 0.25], ["Si", "4f", "1/3", "2/3", 0.5643]], "relaxed_in": "r²SCAN", "before_relaxation": {"source": "a calculated one from the Alexandria database", "space_group": "P6_3/mmc", "cell": {"a": 3.681, "c": 11.222}, "sites": [["Ni", "4f", "1/3", "2/3", 0.1429], ["Si", "2b", 0, 0, 0.25], ["Si", "4f", "1/3", "2/3", 0.5643]]}}, "notes_on_the_results": {"notes": ["The relaxed crystal is itself among the listed phases, one built by analogy with a form of Pt₂Si₃.", "No lower state came from starting with parallel spins."]}, "run_times": {"relaxation_and_ground_state": ["The learned potential PET-OMat, first guess at the structure, which DFT may not use (10 atoms): 7 s on 4 vCPUs (Intel Xeon).", "r²SCAN single point, 5 runs (10 atoms): from 5 s (98 k-points, spin-polarised) to 10 s (400 k-points, spin-polarised, light settings) on 4 vCPUs, summing to 37 s.", "r²SCAN relaxation (10 atoms, 400 k-points, 6 steps): 10 s on 4 vCPUs (AMD EPYC 9R45).", "r²SCAN single point with band energies (10 atoms, 484 k-points, bands at 148 k-points): 12 s on 4 vCPUs (Intel Xeon 6975P-C).", "Together these used 4.4 vCPU-minutes."]}}